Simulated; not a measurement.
{"formula": "Pd7AgAs2", "space_group": "I4/mmm", "property": "relaxed structure and formation energy", "method": {"name": "r²SCAN", "program": "dft", "known_error": "On compounds other than oxides and halides in our tests, it missed measured formation enthalpies by 0.06 eV per atom and volumes by 1.6% on average. Its competing phases and elements may have used any of our builds. Put on one zero, their energies agreed within 0.13 meV per atom in nine of ten, but about one magnetic run in fifty ended in another state."}, "notes": ["A learned potential took the relaxation's first steps, and DFT finished it. No distortion of lower symmetry was looked for, except any that an order of spins or orbitals brings, so the crystal may be unstable against one.", "The hull is built from a list of measured and predicted phases of these elements, in the same method. Most of those were relaxed by a learned potential and then loosely by DFT, which in a few left the potential's cell as it was.", "In our tests the cohesive energies of 22 transition metals missed by 0.4 eV per atom on average, and a compound carries its elements' errors in proportion.", "The states at the Fermi level are averaged over about 0.1 eV.", "A label such as Pd1 counts that element's sites, in the structure's order.", "The formation energy is relative to fcc Pd (ferromagnetic in r²SCAN, unlike the real metal; the moments lower that metal by about 10 meV per Pd atom), fcc Ag and black As (not its usual form).", "Our list of phases has no other structure of this formula, so none was compared."], "structure": {"cell": {"a": 4.029, "c": 19.966}, "sites": [["Pd", "2a", 0, 0, 0], ["Pd", "4d", 0, 0.5, 0.25], ["Pd", "8g", 0, 0.5, 0.1003], ["Ag", "2b", 0, 0, 0.5], ["As", "4e", 0, 0, 0.1706]], "relaxed_in": "r²SCAN", "before_relaxation": {"source": "a calculated one from the Alexandria database", "space_group": "I4/mmm", "cell": {"a": 4.065, "c": 20.183}, "sites": [["Pd", "2a", 0, 0, 0], ["Pd", "4d", 0, 0.5, 0.25], ["Pd", "8g", 0, 0.5, 0.1005], ["Ag", "2b", 0, 0, 0.5], ["As", "4e", 0, 0, 0.1708]]}}, "values": {"formation_energy_eV_per_atom": -0.281, "energy_above_hull_meV_per_atom": 30, "cohesive_energy_eV_per_atom": 4.01, "band_gap_eV": 0.0, "states_at_fermi_level_per_eV_per_atom": 0.45, "unenhanced_sommerfeld_coefficient_mJ_per_K2_per_mol_of_atoms": 1.06, "density_g_per_cm3": 10.27, "volume_Å3_per_atom": 16.21, "magnetic_order": "none", "dimensions_of_bonding": 3, "is_polar": false, "nearest_neighbours_Å": {"Pd–As": 2.46, "Pd–Ag": 2.84, "Pd–Pd": 2.84}, "neighbours": {"Pd1": "8 Pd at 2.84 Å and 4 Ag at 2.85 Å [cuboctahedron]", "Pd2": "4 As at 2.56 Å and 6 Pd (4 at 2.85 and 2 at 2.99 Å) [PdAs₄ tetrahedron, angles 104 to 112°]", "Pd3": "2 As at 2.46 Å (110° apart), 7 Pd (2 at 2.84, 4 at 2.85 and 1 at 2.99 Å) and 2 Ag at 2.84 Å", "Ag": "12 Pd (8 at 2.84 and 4 at 2.85 Å) [cuboctahedron]", "As": "8 Pd (4 at 2.46 and 4 at 2.56 Å) [AsPd₈ cube]"}, "lowest_mixture_of_other_formulas": [{"formula": "Pd3As", "space_group": "I-4", "share_of_atoms": 0.64, "formation_energy_eV_per_atom": -0.368, "structure_is_from": "the Materials Project"}, {"formula": "Pd5AgAs", "space_group": "P4/mmm", "share_of_atoms": 0.28, "formation_energy_eV_per_atom": -0.247, "structure_is_by_analogy": true}, {"formula": "PdAg3", "space_group": "P4/mmm", "share_of_atoms": 0.08, "formation_energy_eV_per_atom": -0.075, "structure_is_by_analogy": true}], "energy_above_that_mixture_meV_per_atom": 30}, "notes_on_the_results": {"notes": ["Through its 4 As, Pd2 shares edges with 6 Pd, and corners with 16 Pd (Pd–As–Pd 104 to 177°). Through its 2 As, Pd3 shares an edge with 1 Pd, and corners with 12 Pd (Pd–As–Pd 71 to 177°). That count leaves out Ag.", "No lower state came from starting with parallel spins."]}, "run_times": {"relaxation_and_ground_state": ["The learned potential PET-MAD, first guess at the structure, which DFT may not use (10 atoms): 16 s on 4 vCPUs (AMD EPYC).", "r²SCAN single point, 5 runs (10 atoms): from 10 s (243 k-points, light settings) to 17 s (576 k-points) on 4 vCPUs (AMD EPYC), summing to 68 s.", "r²SCAN relaxation (10 atoms, 243 k-points, 4 steps): 19 s on 4 vCPUs (AMD EPYC).", "r²SCAN single point with band energies (10 atoms, 288 k-points, bands at 157 k-points): 12 s on 16 vCPUs (AMD EPYC).", "Together these used 10 vCPU-minutes."]}}